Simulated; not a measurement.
{"film": "amorphous Ga–Zn oxide (Ga:Zn = 5:1)", "defect": "one H in an oxygen vacancy", "method": "Plane-wave PAW DFT in VASP 6.6.1, with the potentials In_d, Ga_d_GW, Zn, O and H, at 450 eV, in a periodic amorphous cell of about 72 metal atoms, made self-consistent at the one k-point (¼, ¼, ¼). Each run begins with a rough one in PBEsol, which in a charged cell gives a BRMIX warning, as it starts from neutral atoms. Every run is a single point at a structure that r²SCAN relaxed in our DFT code, in a cell that a learned potential had quenched. A defect's structure is a minimum from a search about one site. It needn't be the lowest there, nor its charge the stable one. The cell has one defect for about 100 O, and a uniform background cancels any charge. Its O are matched to the perfect film's by the least movement, which also names any vacant site, and a distance from the defect is from the nearest of that site and its H. r²SCAN and LAK are meta-GGAs, and HSE06 is a screened hybrid. A quadrupole coupling, as NMR sees it, is C_Q = eQV_zz/h, where V_zz is the largest principal value in size of the electric field gradient at the nucleus, with the atoms at rest and no spin. η is that tensor's asymmetry, from 0 to 1, and near 1 the sign of C_Q means little. Q is 2.85783 for ²H, −25.58 for ¹⁷O, 772 for ¹¹⁵In, 107 for ⁷¹Ga and 122 for ⁶⁷Zn, in mb (Pyykkö, Mol. Phys. 116, 1328, 2018), the last good to 8%. The cores are frozen, so their polarisation is left out. The atoms described are any H, any hydroxyl's O, the nearest metal to any H on metal and, where electrons are trapped, the nearby metal or pair of metals whose spheres gain most s electrons in r²SCAN. Beside an H, those must also match the metals that hold the electrons in our DFT code. If that leaves no O or no metal, the most changed one is added, which is that within 4 Å whose 1s level the defect moves most, up or down. In, Ga and Zn count as bonded to O within 2.65, 2.35 and 2.5 Å, and to H within 2.45, 2.2 and 2.25, and H to O within 1.3.", "film's_making": "The film is modelled by 8 cubic, periodic and stoichiometric cells of 174 atoms, with no surface and no hydrogen of their own. A learned potential cooled each from a melt, at 10 K/ps from 1,900 to 700 K, at no pressure. r²SCAN relaxed the cells to zero pressure, though a cube keeps a shear stress of about 1 GPa, and aged them: it put a vacancy (neutral, and +2) or a proton at each O, or a hydride beside each metal atom, relaxed, undid that and relaxed again, and kept any form that was over 0.04 eV lower with no O–O or metal–metal bond. A wider search can still find lower ones. A sputtered or ALD film isn't made so, and its structure may differ.", "known_errors": "Against PySCF's r²SCAN with all electrons in 11 small molecules, the gradients at In, Ga and Zn were on average 10 to 12% too small with the usual potentials, and 2 to 4% with semicore ones, which free the next s and p shells. With either they were about 4% too small at O, and 3% too large at H. In four cells of amorphous InGaZnO₄, semicore potentials raised In's by 10%, Ga's by 9% and Zn's by 4%. No value here is corrected for that. In five defects' cells with the usual potentials, a cutoff of 600 eV or four k-points moved an element's in r²SCAN by under 1% on average. No larger cell was tried, and no second code has repeated a film.", "lab_check": "Against seven measured couplings of Zn, Ga and O in crystalline oxides and hydroxides, r²SCAN's median miss was 20%, which misses our bar of 15%, LAK's 20% and HSE06's 18%. r²SCAN's were 20 to 26% too small at three Ga, 43% at the one Zn, and up to 17% too large at three O. With semicore potentials, which we tried afterwards, its median miss was 18%. We found none at In or H, or in a film.", "series": "Quadrupole couplings: single H atoms in oxygen vacancies in amorphous Ga–Zn oxide (Ga:Zn = 5:1)", "cell": {"name": "cell 1, site 136", "atoms_with_no_defect": "Ga60 Zn12 O102", "side_Å": 12.77, "film's_density_g/cm³": 5.2}, "charge": "+1", "hydrogen_is": "H on metal", "metals_about_the_vacant_site_in_the_perfect_film": "Ga3", "atoms_within_4_Å_of_the_defect_or_described_below,_by_their_numbers_in_this_cell,_xyz_in_Å": "the vacant site: -0.41 -0.21 0.08; H 173: 0.00 0.00 0.00; Ga 8: 1.51 0.13 -0.42; Ga 34: -1.78 0.65 -0.81; O 126: -2.06 -1.23 -0.30; Ga 20: -0.81 -2.03 0.88; O 93: -0.50 0.34 -2.55; O 127: 2.36 0.59 1.16; O 155: 0.81 -1.95 1.79; O 134: -0.53 1.87 1.93; O 120: 1.66 1.61 -1.60; O 133: 0.02 -2.95 -0.54; O 78: -1.38 2.47 -0.69; O 161: -2.16 -0.70 2.45; O 89: 2.59 -0.98 -1.35; O 97: -3.25 0.94 0.45; Ga 9: 1.30 1.72 2.26; Zn 68: -1.55 -2.67 -1.68; Ga 12: -1.25 0.81 3.24; Ga 22: -3.68 -0.65 1.27; O 104: -3.03 0.33 -2.32; O 106: 0.65 0.42 3.54; Ga 57: 0.91 1.28 -3.29; O 113: 1.76 3.21 0.96; O 101: -1.92 -3.28 1.70; Zn 71: -1.41 3.33 1.16; Ga 52: 1.84 3.29 -0.83; Ga 25: 1.10 -1.35 3.60", "about_this_form": ["The film doesn't go back once this defect is undone, so its changes include a lasting rearrangement."], "nuclei": [{"nucleus": "²H of atom 173", "is": "an H on metal", "neighbours_(and_how_many_O_each_metal_has)": "Ga at 1.58 Å (3 O), Ga at 2.06 Å (5 O); nearest O at 2.42 and 2.62 Å", "C_Q_MHz": {"r²SCAN": 0.079, "LAK": 0.082, "HSE06": 0.081}, "η": {"r²SCAN": 0.24, "LAK": 0.24, "HSE06": 0.25}}, {"nucleus": "¹⁷O of atom 134", "is": "the most changed O within 4 Å", "neighbours_(and_how_many_O_each_metal_has)": "Ga at 1.84 Å (5 O), Zn at 1.87 Å (4 O), Ga at 1.87 Å (5 O)", "from_the_defect_Å": 2.74, "in_the_perfect_film": "Ga at 1.90 Å (4 O), Ga at 1.95 Å (5 O), Ga at 2.01 Å (5 O), Zn at 2.03 Å (5 O)", "moved_from_there_Å": 0.26, "in_the_perfect_film_in_r²SCAN": {"C_Q_MHz": -1.66, "η": 0.72}, "C_Q_MHz": {"r²SCAN": 3.85, "LAK": 3.54, "HSE06": 4.05}, "η": {"r²SCAN": 0.39, "LAK": 0.42, "HSE06": 0.37}}, {"nucleus": "⁷¹Ga of atom 8", "is": "the nearest metal to an H on metal", "neighbours": "O at 1.80, 1.85 and 1.90 Å; H at 1.58 Å; nearest metal Ga at 3.08 Å", "from_the_defect_Å": 1.58, "in_the_perfect_film": "O at 1.81, 1.86, 1.88 and 1.94 Å; nearest metal Ga at 3.14 Å", "moved_from_there_Å": 0.35, "in_the_perfect_film_in_r²SCAN": {"C_Q_MHz": -20.0, "η": 0.8}, "C_Q_MHz": {"r²SCAN": -22.0, "LAK": -21.9, "HSE06": -22.6}, "η": {"r²SCAN": 0.46, "LAK": 0.47, "HSE06": 0.47}}], "other_atoms_within_4_Å": {"columns": "the atom (and its neighbours), its distance from the defect in Å, C_Q in MHz in the perfect film in r²SCAN, the same here in r²SCAN, LAK and HSE06, and η here in r²SCAN", "rows": ["Ga 34 (5 O and 1 H, was 4 O) 1.84 -16.3 -20.5 -21.0 -21.5 0.74", "O 126 (Ga3Zn) 1.98 -2.72 2.03 1.97 2.09 0.76", "Ga 20 (4 O, was 5 O) 2.03 -10.9 18.9 19.1 19.4 0.78", "O 93 (Ga3, was Ga2) 2.62 5.57 5.22 4.86 5.44 0.21", "O 127 (Ga3) 2.70 6.72 6.61 6.25 6.79 0.16", "O 155 (Ga3) 2.73 5.87 5.69 5.42 5.83 0.39", "O 120 (Ga3) 2.81 5.33 5.22 4.94 5.38 0.20", "O 133 (GaZn2) 2.85 5.38 5.30 4.94 5.47 0.37", "O 78 (Ga2Zn, was Ga3) 2.91 5.26 -5.87 -5.66 -6.04 0.68", "O 161 (Ga3) 2.99 3.20 2.73 2.63 2.83 0.61", "O 89 (Ga3) 3.08 5.76 5.40 5.05 5.58 0.69", "O 97 (Ga2Zn) 3.09 5.25 5.12 4.84 5.29 0.28", "Ga 9 (5 O) 3.12 21.1 7.5 7.5 7.7 0.36", "Zn 68 (4 O) 3.23 27.2 18.3 18.4 18.6 0.85", "Ga 12 (5 O) 3.43 15.5 -20.8 -20.8 -21.5 0.99", "Ga 22 (5 O) 3.50 10.9 36.7 36.8 37.6 0.08", "O 104 (Ga3) 3.59 6.32 -3.86 -3.74 -3.92 0.41", "O 106 (Ga3) 3.62 4.84 4.12 3.81 4.31 0.63", "Ga 57 (4 O, was 5 O) 3.65 24.3 -13.7 -13.8 -14.3 0.93", "O 113 (Ga3) 3.78 5.84 5.46 5.09 5.64 0.70", "O 101 (Ga3) 3.79 5.94 6.37 6.03 6.53 0.29", "Zn 71 (4 O, was 5 O) 3.80 15.7 23.8 24.0 24.0 0.84", "Ga 52 (4 O) 3.86 -8.0 -12.9 -12.8 -13.4 0.79", "Ga 25 (5 O) 3.99 15.1 19.6 19.7 20.0 0.22"]}, "run_times": ["r²SCAN ground state, with core levels and field gradients, in VASP, 2 runs (174 atoms): 551 to 564 s each on 16 vCPUs (Intel Xeon).", "LAK ground state, with core levels and field gradients, in VASP (174 atoms): 647 s on 16 vCPUs (Intel Xeon).", "HSE06 ground state, with core levels and field gradients, in VASP (174 atoms): 3,783 s on 16 vCPUs (AMD EPYC)."]}